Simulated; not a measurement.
{"formula": "RhSnS", "space_group": "P2_1/c", "property": "Seebeck coefficient against doping and temperature", "of": {"carriers": "electrons"}, "method": {"name": "Boltzmann equation at a constant relaxation time, on HSE06's bands with spin–orbit coupling, as our own script fitted them to its levels and r²SCAN's", "program": "The DFT code and BoltzTraP2 26.3.1", "known_error": "In our tests on 16 doped crystals with gaps under 1 eV in r²SCAN, it missed 66 measured coefficients by 20 μV/K in the median, and nine in ten by under 70."}, "notes": ["BoltzTraP2 interpolated the bands from 573 k-points that symmetry leaves distinct, and misses further points near the edges by about 1 meV.", "The undoped values hang on the gap, and the coefficient above all on the assumption that electrons and holes have the same relaxation time. At 300 K they hold only for a perfect crystal, since a real one's defects can outnumber so few carriers. At 300 K the coefficient can be tens of μV/K off, since the sums count no state over 18 kT from the Fermi level.", "Each mass is that of one parabolic band with as many electrons and the same conductivity or Seebeck coefficient. Those are of the electrons alone, and count the undoped crystal's own among them.", "The values without an axis are for grains of all orientations side by side. In so low a symmetry the axes are the conductivity's principal ones, which are found anew at each doping and temperature.", "While one sign of carrier conducts, the coefficient depends on how the relaxation time changes with energy, and not on its length. The second set of values has scattering in proportion to the density of states, which in doped crystals missed measurements by more, nearly always falling short, and sometimes had the wrong sign.", "Doping only moves the Fermi level in the static crystal's bands, which is crude at 10²¹ per cm³. Phonon drag and polarons are left out, and whether the crystal can be so doped or so heated isn't calculated."], "caution": "Some of these results are doubtful; see the notes after them.", "values": {"net_doping_per_cm3": [1e+18, 1e+19, 1e+20, 1e+21], "seebeck_coefficient_microvolt_per_K": {"300 K": [-651, -453, -258, -90], "600 K": [84, -484, -338, -152], "900 K": [196, 59, -341, -189]}, "seebeck_coefficient_with_scattering_by_density_of_states_microvolt_per_K": {"300 K": [-613, -415, -223, -59], "600 K": [409, -292, -294, -115], "900 K": [311, 279, -207, -158]}, "seebeck_coefficient_by_axis_microvolt_per_K": {"best conducting": {"300 K": [-643, -445, -250, -82], "600 K": [-27, -487, -324, -136], "900 K": [160, -1, -335, -172]}, "second": {"300 K": [-668, -470, -274, -104], "600 K": [120, -498, -362, -175], "900 K": [181, 58, -360, -210]}, "third": {"300 K": [-652, -454, -258, -91], "600 K": [200, -463, -338, -154], "900 K": [254, 140, -326, -190]}}, "conductivity_over_relaxation_time_1e18_per_ohm_m_s": {"300 K": [0.016, 0.16, 1.6, 17], "600 K": [0.068, 0.18, 1.7, 17], "900 K": [0.77, 0.68, 1.7, 16]}, "conductivity_over_relaxation_time_by_axis_1e18_per_ohm_m_s": {"best conducting": {"300 K": [0.026, 0.26, 2.6, 26], "600 K": [0.082, 0.26, 2.5, 23], "900 K": [0.87, 0.8, 2.3, 21]}, "second": {"300 K": [0.011, 0.11, 1.2, 14], "600 K": [0.062, 0.15, 1.4, 15], "900 K": [0.74, 0.66, 1.6, 16]}, "third": {"300 K": [0.011, 0.11, 1.1, 12], "600 K": [0.06, 0.12, 1.2, 12], "900 K": [0.71, 0.59, 1.2, 11]}}, "undoped_seebeck_coefficient_microvolt_per_K": {"300 K": 583, "600 K": 299, "900 K": 208}, "undoped_seebeck_coefficient_with_scattering_by_density_of_states_microvolt_per_K": {"300 K": 876, "600 K": 455, "900 K": 312}, "undoped_seebeck_coefficient_by_axis_microvolt_per_K": {"best conducting": {"300 K": 430, "600 K": 230, "900 K": 176}, "second": {"300 K": 711, "600 K": 374, "900 K": 192}, "third": {"300 K": 639, "600 K": 308, "900 K": 263}}, "undoped_conductivity_over_relaxation_time_1e18_per_ohm_m_s": {"300 K": 0.00017, "600 K": 0.08, "900 K": 0.79}, "undoped_conductivity_over_relaxation_time_by_axis_1e18_per_ohm_m_s": {"best conducting": {"300 K": 0.00019, "600 K": 0.09, "900 K": 0.88}, "second": {"300 K": 0.00017, "600 K": 0.076, "900 K": 0.76}, "third": {"300 K": 0.00015, "600 K": 0.074, "900 K": 0.73}}, "undoped_carriers_of_each_sign_per_cm3": {"300 K": 2100000000000000.0, "600 K": 1.1e+18, "900 K": 1.1e+19}, "fermi_level_above_the_conduction_band_bottom_eV": {"300 K": [-0.13, -0.07, -0.01, 0.11], "600 K": [-0.29, -0.19, -0.07, 0.09], "900 K": [-0.32, -0.29, -0.16, 0.05]}, "conductivity_mass_in_electron_masses": {"300 K": [1.7, 1.7, 1.7, 1.6], "600 K": [1.7, 1.7, 1.7, 1.7], "900 K": [1.7, 1.7, 1.7, 1.8]}, "seebeck_mass_in_electron_masses": {"300 K": [3.4, 3.4, 3.4, 3.2], "600 K": [3.2, 3.2, 3.2, 3.1], "900 K": [3.0, 3.0, 3.0, 2.9]}, "highest_power_factor_over_relaxation_time_1e10_W_per_m_K2_s": {"300 K": 15, "600 K": 39, "900 K": 57}, "doping_at_that_power_factor_per_cm3": {"300 K": 5e+20, "600 K": 1e+21, "900 K": 1e+21}, "seebeck_coefficient_at_that_power_factor_microvolt_per_K": {"300 K": -130, "600 K": -152, "900 K": -189}, "gap_of_these_bands_eV": 0.53}, "structure": {"cell": {"a": 6.234, "b": 6.208, "c": 6.264, "beta": 111.93}, "sites": [["Rh", "4e", 0.2024, 0.0128, 0.1945], ["Sn", "4e", 0.3516, 0.6319, 0.1272], ["S", "4e", 0.1499, 0.1313, 0.8186]], "relaxed_in": "r²SCAN", "starting_structure": "a calculated one from the Alexandria database"}, "ground_state": {"method": "r²SCAN", "program": "dft", "energy_above_hull_meV_per_atom": 0, "magnetic_order": "none"}, "notes_on_the_results": {"notes": ["The bands are r²SCAN's, corrected by a fit to HSE06's own levels at 51 k-points. Near the edges the fit misses a point that is left out of it by about 11 meV, on average.", "The bands have a gap of 0.53 eV, against a gap of 0.26 eV in r²SCAN with spin–orbit coupling. HSE06 was made self-consistent on a thin k-mesh, which can widen a narrow gap by about 0.05 eV.", "Within 0.3 eV of their bottom, the conduction bands have minima at Γ (one valley) and at the zone-boundary point k = (0.5, 0.5, −0.5) (one valley, 0.27 eV higher). Here k is in the reciprocal axes of the conventional cell. Valleys with a barrier of under 15 meV between them count as one.", "The undoped crystal's own electrons and holes change the coefficient by 10 μV/K or more up to 10¹⁹ per cm³ at 600 K and up to 10²⁰ at 900 K, and the second set's often at heavier doping and lower temperature too. Those values, of which some even have their sign reversed, hang on the gap, and on giving electrons and holes the same relaxation time.", "The highest power factor is sought among the dopings of 10¹⁷ to 10²¹ per cm³ that give the coefficient the carriers' own sign, and leave the Fermi level within 0.5 eV of the gap. At 600 and 900 K it is still rising at one of those limits.", "The remaining notes are on the crystal's structure and ground state.", "In r²SCAN, a gap as narrow as this crystal's is often half the real one, or less."]}, "run_times": {"this_property": ["r²SCAN+SOC single point with band energies, 9 runs (12 atoms, 90 k-points): from 16 s (bands at 9 k-points) to 39 s (bands at 87 k-points) on 16 vCPUs (AMD EPYC), summing to 4.6 min.", "Gaussian-process model of a hybrid's correction to the bands, 4 runs: 2 s each on 4 vCPUs, summing to 8 s.", "HSE06+SOC single point with band energies, 3 runs (12 atoms, 20 k-points, light settings): from 99 s (bands at 12 k-points) to 2.2 min (bands at 18 k-points) on 16 vCPUs (AMD EPYC), summing to 5.8 min.", "BoltzTraP2, band interpolation and Boltzmann transport (12 atoms, 8 bands, 573 irreducible k-points): 5 s on 4 vCPUs (Intel Xeon).", "BoltzTraP2, band interpolation and search for valleys (12 atoms, 8 bands, 573 irreducible k-points): 4 s on 4 vCPUs (Intel Xeon).", "Together these used 2.8 vCPU-hours."]}}